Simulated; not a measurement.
{"formula": "MgNiPuO6", "space_group": "C2/c", "property": "refractive index and optical absorption", "method": {"name": "r²SCAN+U by independent particles, moved to HSE06's gap, without excitons, local fields, phonons or spin–orbit coupling", "program": "dft", "known_error": "We have no test on magnets, and in our tests on 54 other crystals with direct gaps over 1.2 eV, it missed the refractive index measured below the gap by 3% on average."}, "notes": ["Spin–orbit coupling, which is left out, splits a partly filled f shell, and may change the gap and this spectrum markedly.", "The onsets share the error of HSE06's gap. We have no test on such magnets, and in our tests on four magnetic dioxides of actinides HSE06 missed the measured gap by 0.3 eV on average.", "Coordinates of k are in the reciprocal axes of the conventional cell.", "The remaining notes are on the crystal's structure and ground state.", "A partly filled 5f shell has several states in r²SCAN, and a calculation can end in one that is up to 0.1 eV per atom above the lowest, with another gap and another ranking of the magnetic orders. An order of the 5f electrons can distort a crystal far more here than it really does: in our tests it strained a cubic one by 3.5%.", "r²SCAN puts the filled 5f levels of plutonium too high and the empty ones too low, so the real gap may be much wider than r²SCAN's, as it was by 1.5 to 2 eV in our tests of three dioxides.", "r²SCAN+U can choose the wrong magnetic order, or give one to a crystal that really has none."], "caution": "Some of these results are doubtful; see the notes after them.", "structure": {"cell": {"a": 5.197, "b": 8.556, "c": 9.147, "beta": 91.81}, "sites": [["Mg", "4a", 0, 0, 0], ["Ni", "4e", 0, 0.326, 0.25], ["Pu", "4e", 0, 0.6652, 0.25], ["O", "8f", 0.1478, 0.4898, 0.3681], ["O", "8f", 0.1621, 0.1709, 0.3637], ["O", "8f", 0.1621, 0.1739, 0.871]], "relaxed_in": "r²SCAN+U (U = 2.4 eV on Ni)", "starting_structure": "a calculated one from the Alexandria database"}, "values": {"refractive_index_at_long_wavelengths": 2.44, "electronic_permittivity": 5.97, "refractive_index_at_589_nm": 2.66, "refractive_index_at_589_nm_by_polarisation": {"at 13° from c": 2.37, "at 15° from a": 2.71, "along b": 2.87}, "birefringence_at_long_wavelengths": 0.398, "birefringence_at_589_nm": 0.506, "abbe_number": null, "onset_of_direct_absorption_at_1_per_μm_eV": 2.49, "onset_above_band_gap_eV": 0.19, "onset_of_direct_absorption_at_10_per_μm_eV": 2.81, "direct_absorption_at_589_nm_per_μm": 0, "efficiency_of_an_ideal_solar_cell_0.5_μm_thick_by_direct_absorption_percent": 11.9}, "ground_state": {"method": "r²SCAN+U", "program": "dft", "energy_above_hull_meV_per_atom": 90, "magnetic_order": "ferrimagnetic"}, "notes_on_the_results": {"notes": ["Every transition is moved up by 1.53 eV, which makes the least direct gap 2.40 eV, as in HSE06. The band gap in HSE06 is 2.30 eV, and without phonons nothing is absorbed between the two.", "The transition across r²SCAN+U's least direct gap, at a point near k = (0.37, 0, 0.39), is forbidden or nearly so: its Kane energy 2|p|²/m is under 0.01 eV. No transition at that point up to 3.0 eV higher has a mean Kane energy of 1 eV.", "The polarisations' onsets lie close together: their spread, from where one reaches 1 per μm to where all do, is 0.05 eV.", "Up to 9 eV, the mean ε₂, smoothed by 0.1 eV, has peaks of 5.0 at 3.7 eV, 6.9 at 5.7 eV and 6.4 at 7.2 eV.", "The mean index rises by 0.3205 from 656 to 486 nm, for an Abbe number of 5.2, which doesn't count, since the crystal absorbs at or near those wavelengths.", "Sunlight (AM1.5G) offers 9.0 mA/cm² above the band gap of 2.30 eV, of which a film 500 nm thick on a mirror, with no reflection at its front, absorbs 6.5 by direct transitions. With only the radiative loss of a perfect absorber with that gap, a film's efficiency would be 11.9%. That is as uncertain as the absorption near the edge.", "The shift exceeds the gap that it corrects, so the strength of the absorption near the edge is uncertain. Where that absorption is strong, the index is uncertain too, even at long wavelengths. In a magnet one shift for all transitions is crude, and those within an ion's own shell, which colour many such crystals, are missing. With Pu, spin–orbit coupling could lower the edge by anything from almost nothing to about 1.2 eV, and no value from this spectrum is corrected for that. If p, d or f levels of Pu form a band edge, spin–orbit coupling mixes them, which can brighten a weak or forbidden transition, though not one that parity forbids. r²SCAN+U misplaces the f levels of Pu, so the transitions from or to them are unreliable.", "The remaining notes are on the crystal's structure and ground state.", "The crystal's relaxation began in space group P-31c with 18 atoms in the primitive cell, and didn't keep that symmetry.", "The ground state's moments on plutonium are the spins alone, without the orbital moments that spin–orbit coupling brings. The real moments on plutonium, and their order, may be quite different, or they may vanish."]}, "run_times": {"this_property": ["HSE06 single point with band energies, 2 runs (18 atoms, 32 k-points, bands at 7 k-points, spin-polarised): 2.4 to 4.5 min each on 16 vCPUs.", "PBEsol+U single point, 2 runs (18 atoms, 18 k-points, spin-polarised): 25 to 26 s each on 4 vCPUs (Intel Xeon).", "PBEsol+U search for the lowest filling of the orbitals (18 atoms, 18 k-points, spin-polarised, light settings): 79 s on 4 vCPUs (Intel Xeon).", "r²SCAN+U single point with independent-particle optics, 2 runs (18 atoms, 180 k-points, spin-polarised): 27 s (1 k-point for the optics, 57 empty bands) and 7.5 min (82 empty bands, k·p interpolation between the k-points) on 16 vCPUs (AMD EPYC).", "Together these used 4.1 vCPU-hours."]}}